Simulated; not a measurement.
{"formula": "Nb6Mo5Fe", "space_group": "Immm", "property": "Bader charges", "method": {"name": "r²SCAN, with Bader's analysis of the density", "program": "our DFT code", "known_error": "In our tests on over 100 crystals, our DFT code's and VASP's mean charges of an element differed by 0.01 e in the median, and by about 0.3 e at most, in perchlorates, where our DFT code's match a calculation with all the electrons."}, "notes": ["Sites are numbered by element in the order of the structure's list, and are given only where an element's atoms differ by 0.05 e or more.", "A Bader charge is not an oxidation state: in a salt it's usually smaller, and in an alloy it also counts how the atoms share the space.", "Our own script averages the atoms' charges, and gives any maximum of the density on a bond between two like atoms of a non-metal or metalloid to those atoms.", "Electrons between the atoms, as in an electride, count as an atom's unless the density has a maximum there.", "The remaining notes are on the crystal's structure and ground state.", "r²SCAN puts the magnetic metals Cr, Fe and Co too low in energy beside many of their compounds, so one that has been made can seem unstable, most of all where that element is among its competing phases.", "r²SCAN can give a metal moments that are too large, or that the real one lacks, and can choose the wrong order."], "caution": "The crystal's structure or ground state is in some doubt; see the notes after the results.", "values": {"mean_charges_e": {"Nb": 0.6, "Mo": -0.6, "Fe": -0.63}, "charges_of_unlike_sites_e": {"Mo1": -0.64, "Mo2": -0.56, "Mo3": -0.62}, "mean_basin_volumes_Å3": {"Nb": 15.1, "Mo": 18.2, "Fe": 15.2}}, "structure": {"cell": {"a": 4.522, "b": 6.402, "c": 13.585}, "sites": [["Nb", "4g", 0, 0.2508, 0], ["Nb", "8l", 0, 0.2496, 0.3342], ["Mo", "2b", 0, 0.5, 0.5], ["Mo", "4i", 0, 0, 0.1668], ["Mo", "4j", 0.5, 0, 0.3356], ["Fe", "2c", 0.5, 0.5, 0]], "relaxed_in": "r²SCAN", "starting_structure": "a calculated one from the Alexandria database"}, "ground_state": {"method": "r²SCAN", "program": "our DFT code", "energy_above_hull_meV_per_atom": 36, "magnetic_order": "antiferromagnetic"}, "notes_on_the_results": {"notes": ["The remaining notes are on the crystal's structure and ground state.", "A non-collinear magnetic order, of which none was calculated, is likely to be lower."]}, "run_times": {"this_property": ["Our DFT code, r²SCAN single point with Bader charges (24 atoms, 240 k-points, spin-polarised): 2.7 min on 16 vCPUs (Intel Xeon)."]}}